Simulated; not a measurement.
{"property": "capture of carriers at a defect's level", "host": "wurtzite AlN", "formula": "AlN", "space_group": "P6_3mc", "defect": "B on a site of Al next to an interstitial H", "symbol": "B_Al–H_i", "level": "(0/-1)", "method": "Every value is calculated by DFT, and not measured, in our plane-wave PAW DFT code. Each is under its method's name: the screened hybrid HSE06; DD-r²SCAN, which is r²SCAN with a share of 1/ε∞ = 0.236 of unscreened exact exchange; the middle-range hybrid HISS; or plain r²SCAN, whose gap is too narrow. The cell has 160 sites, on r²SCAN's lattice, with one mean-value k-point and smooth cutoffs centred on 480 eV (HSE06 and HISS) and 510 eV (DD-r²SCAN and r²SCAN). Each charge's start came from a search of many sites, shapes and spins in r²SCAN and HSE06, on an earlier build. HSE06 relaxed those starts. To find two states that a downhill path joins, one charge's structure is then given the other charge and relaxed. Each method relaxed both states at those spins, and followed each along the line through the minima, with closed shells kept unpolarised. Lower electronic states were searched for at both minima's structures, and not at the other points. The points take a looser SCF tolerance than the default, which moved a test's energy by under 0.2 meV. Where the carrier leaves its orbital on the defect, the difference of the two curves is extended as a straight line. Levels have Kumagai and Oba's correction (Phys. Rev. B 89, 195205), and count from that method's own band edges. The ions beyond the cell are added, as a second vibration that a point charge displaces, to the relaxation energies, Huang–Rhys factors, light, barriers and cross-sections. Cross-sections follow Alkauskas, Yan and Van de Walle (Phys. Rev. B 90, 075202), on each method's anharmonic curves. All take HSE06's electron–phonon coupling with the bands within 26 meV of the edge, uncorrected for the cell's charge, and a point charge's Sommerfeld factor at HSE06's harmonic mean mass. That analysis is by our own code. There is no spin–orbit coupling, dispersion term, vibrational entropy or narrowing of the gap by vibrations.", "lab_check": {"result": "This kind missed most of the marks that were set before it was compared with measurements. Only its levels passed. The figures are HSE06's, mostly for Si, Ge and GaN, and no gate oxide or silicon nitride was checked.", "levels": "Passed in HSE06 and DD-r²SCAN, and missed in the other two. 55 of 57 were found, and missed by 0.13 eV on average (10% of the gap), and by up to 0.67. DD-r²SCAN's missed by 0.13, HISS's by 0.18 and r²SCAN's by 0.28. Differences within a host missed by 0.14 eV, which is 90% of their mean size, though those over 0.2 eV had the right sign in 93% of pairs. The only three in oxides (Ga₂O₃ and ZnO) were all about 0.4 eV too shallow (34 to 71% of their depth). HSE06's gaps of GaN and AlN are 8% too narrow, and the other hybrids' 5 to 16% too wide. Oxides' gaps may be further off.", "relaxation_energies": "Missed. 20 were too large by 0.17 eV on average (53% of the measured mean), as an offset and not a factor, and the other hybrids' were larger still. In GaN about 0.07 eV of that comes from how the measured ones are defined. Changes within a host were good to 28%, and those over 0.1 eV had the right sign in 96% of pairs. Ten phonon energies were 37% too low, largely as they leave out the ions beyond the cell.", "light": "Missed. All 16 energies were too low, by 0.45 eV on average (17%; DD-r²SCAN's missed by 12% and HISS's by 11%) and by up to 1.3 in ZnO, though changes over 0.2 eV within a host all had the right sign. Ten widths in GaN were within 11% on average, but their order was unreliable.", "cross_sections": "Missed badly. 30 of 44 got a value. The 16 that release under three times their relaxation energy were off by a median factor of 10, and by up to 10⁵. The other 14 were off by a median factor of about 6,000, and by up to 10¹⁰ or more, nearly all too low, as were all 7 at attractive centres.", "barriers": "Missed. The cross-sections' own had a value for only 11, which missed by 0.02 eV on average, or as much as their size. Of the 16 classical barriers on the curves, 8 were under 0.1 eV, and the rest were 0.12 to 2.3 eV. So a high barrier or a small cross-section here doesn't show that the real capture is slow."}, "known_error": "A random sample, of 69 levels of 25 defects, was repeated in HSE06 in a cell about twice as large, at one k-point. In gaps over 2 eV the levels moved by 0.3% of the gap on average, the relaxation energies by 1.5% of their mean and the barriers by 5% of theirs. In narrower gaps those were 1.3%, 7% and 27%, the last mostly in a few cases. Cross-sections typically moved under twofold, but at worst by over 10⁵ (in Ge). By the later, fuller set of those repeats, about one in nine distances between the minima, and one in seven Huang–Rhys factors, moved by 10% or more. Searching 26 crossings in all coordinates changed their barriers by about 20% of their mean, and lowered 5 by over 0.1 eV. In a small cell, VASP's HSE06 repeated 172 sums of the two relaxation energies to 0.3% of their mean in the wider gaps, and to 0.5% in the narrower. In one more it ended in another electronic state, and was 55% higher. A barrier that rests on an extended curve is rough. Searching 61 defects again, with three times the random moves, found a lower state at 7 of their 183 stable charges (4%).", "definitions": "Q is the mass-weighted distance along the straight line from the higher charge's minimum (x = 0) to the lower's (x = 1). A charge's relaxation energy is its energy at the other's structure above its own minimum. Its phonon energy is from the cell's curvature along Q about that minimum, and its Huang–Rhys factor counts the phonons in its relaxation. A barrier on the curves is the least classical energy at which the two states meet, with the carrier at its band's edge. Tunnelling or a crossing off the line can make a real activation energy far lower, and a repulsive centre's field adds to it. Marcus's is (released − λ)²/4λ, for the mean relaxation energy λ, where the two are within twofold. A capture is inverted if it releases more than the final charge's relaxation energy. Light's energies are vertical ones, between the level and that band's edge. They're given where they lie in the gap and both charges keep the carrier on the defect, and don't show that it glows. A width is at half height, for a Gaussian. It takes one vibration along the line for all those in the cell, and so is narrower than they would give wherever soft and stiff ones both take part. A cross-section is for direct capture by many phonons alone, into one final structure, and is the coefficient over √(3kT/m), with the density-of-states mass. It leaves out capture through excited or hydrogen-like states, other vibrations, Auger capture and light, so a real one can be far larger. The carrier is taken to be in its band, though many oxides trap holes by themselves. A host's atom between the sites, with an empty site beside it, has sometimes just swung aside by about 1 Å, with its bonds whole. A small v is a vacancy.", "notes_with_values_in_HSE06_unless_they_name_another_method": ["Some of these results are doubtful; see the notes after them."], "band_gap_eV": {"HSE06": 5.59, "DD-r²SCAN": 6.65, "HISS": 6.62, "r²SCAN": 4.91}, "level_above_valence_band_eV": {"HSE06": 1.88, "DD-r²SCAN": 2.46, "HISS": 2.41, "r²SCAN": 1.35}, "distance_between_the_minima_u½Å": {"HSE06": 1.21, "DD-r²SCAN": 1.2, "HISS": 1.21, "r²SCAN": 1.16}, "longest_move_of_an_atom_Å": {"HSE06": 0.13, "DD-r²SCAN": 0.13, "HISS": 0.14, "r²SCAN": 0.13}, "part_of_each_relaxation_energy_from_ions_beyond_the_cell_eV": 0.2, "states": [{"charge": 0, "net_spin_μB": 1, "structure_in_HSE06": "One B lies 0.79 Å from a 4-fold site of Al, with 1 H at 1.21 Å, 3 N at 1.62 to 1.63 Å and 1 Al at 2.46 Å. One H lies between the sites, with 1 B at 1.21 Å, 2 Al at 1.84 to 1.85 Å and 5 N at 2.08 to 2.17 Å. Those two atoms are 1.21 Å apart.", "relaxation_energy_eV": {"HSE06": 0.82, "DD-r²SCAN": 0.88, "HISS": 0.91, "r²SCAN": 0.72}, "phonon_energy_meV": {"HSE06": 59, "DD-r²SCAN": 62, "HISS": 63, "r²SCAN": 59}, "Huang_Rhys_factor": {"HSE06": 12.0, "DD-r²SCAN": 13.0, "HISS": 13.0, "r²SCAN": 11.0}}, {"charge": -1, "net_spin_μB": 0, "structure_in_HSE06": "One B lies 0.78 Å from a 4-fold site of Al, with 1 H at 1.22 Å and 3 N at 1.63 Å. One H lies between the sites, with 1 B at 1.22 Å, 2 Al at 1.83 to 1.85 Å and 5 N at 2.07 to 2.18 Å. Those two atoms are 1.22 Å apart.", "relaxation_energy_eV": {"HSE06": 0.86, "DD-r²SCAN": 0.9, "HISS": 0.93, "r²SCAN": 0.81}, "phonon_energy_meV": {"HSE06": 63, "DD-r²SCAN": 65, "HISS": 66, "r²SCAN": 63}, "Huang_Rhys_factor": {"HSE06": 12.0, "DD-r²SCAN": 13.0, "HISS": 13.0, "r²SCAN": 11.0}}], "electron_capture": {"reaction": "B_Al–H_i(0) + e⁻ → B_Al–H_i(-1)", "centre": "neutral", "energy_released_eV": {"HSE06": 3.72, "DD-r²SCAN": 4.19, "HISS": 4.2, "r²SCAN": 3.55}, "barrier_on_the_curves_eV": {"DD-r²SCAN": "over 2.5", "HISS": "over 2.5"}, "Marcus's_barrier_eV": {"HSE06": 2.46, "DD-r²SCAN": "over 2.5", "HISS": "over 2.5", "r²SCAN": "over 2.5"}, "emitted_light_eV": {"HSE06": 2.86, "DD-r²SCAN": 3.29, "HISS": 3.27, "r²SCAN": 2.75}, "its_width_at_0_K_eV": {"HSE06": 0.59, "DD-r²SCAN": 0.61, "HISS": 0.62, "r²SCAN": 0.58}, "absorbed_light_that_frees_the_carrier_eV": {"HSE06": 4.54, "DD-r²SCAN": 5.06, "HISS": 5.12, "r²SCAN": 4.28}, "doubts_on_the_cross_section": "In HSE06 the capture releases over three times its relaxation energy, where one vibration gives far too little, and other routes usually take over.", "direct_multiphonon_cross_section_at_300_K_cm²": {"HSE06": "under 1e-24", "DD-r²SCAN": "under 1e-24", "HISS": "under 1e-24", "r²SCAN": "under 1e-24"}, "in_HSE06": {"coupling_eV_per_u½Å": 0.012, "coupling_taken_at": "B_Al–H_i(-1)", "Sommerfeld_factor_at_300_K": 1.0}}, "hole_capture": {"reaction": "B_Al–H_i(-1) + h⁺ → B_Al–H_i(0)", "centre": "attractive", "energy_released_eV": {"HSE06": 1.88, "DD-r²SCAN": 2.46, "HISS": 2.41, "r²SCAN": 1.35}, "barrier_rests_on_an_extended_curve_in": "HSE06, DD-r²SCAN and HISS", "Marcus's_barrier_eV": {"HSE06": 0.32, "DD-r²SCAN": 0.7, "HISS": 0.6, "r²SCAN": 0.11}, "emitted_light_eV": {"HSE06": 1.06, "DD-r²SCAN": 1.58, "HISS": 1.5, "r²SCAN": 0.63}, "its_width_at_0_K_eV": {"HSE06": 0.57, "DD-r²SCAN": 0.6, "HISS": 0.61, "r²SCAN": 0.5}, "absorbed_light_that_frees_the_carrier_eV": {"HSE06": 2.73, "DD-r²SCAN": 3.36, "HISS": 3.35, "r²SCAN": 2.16}, "doubts_on_the_cross_section": "An attractive centre often captures much faster through its hydrogen-like states.", "direct_multiphonon_cross_section_at_300_K_cm²": {"HSE06": 1.8e-16, "DD-r²SCAN": 5.4e-19, "HISS": 2.8e-18, "r²SCAN": 2.8e-15}, "its_range_among_the_hybrids_in_decades": 2.5, "in_HSE06": {"coupling_eV_per_u½Å": 0.032, "coupling_taken_at": "B_Al–H_i(0)", "Sommerfeld_factor_at_300_K": 16.0, "coefficient_at_300_K_cm³_per_s": 1.7e-09, "cross_section_cm²": {"150 K": 2.3e-16, "450 K": 2.3e-16}, "its_activation_energy_near_300_K_eV": 0.01}}, "agreement_between_methods": {"the_level_lies": {"in the gap's lower half": "HSE06, DD-r²SCAN, HISS and r²SCAN"}, "the_lower_barrier_on_the_curves_is": {"the hole's": "HSE06, DD-r²SCAN, HISS and r²SCAN"}, "the_electron's_capture_is": {"inverted": "HSE06, DD-r²SCAN, HISS and r²SCAN"}, "the_hole's_capture_is": {"inverted": "HSE06, DD-r²SCAN, HISS and r²SCAN"}, "range_of_λ_among_the_hybrids_as_percent_of_its_mean": 9}, "atoms_in_HSE06": {"orbital_that_takes_the_carrier": "By Löwdin's projections at x = 0.5 and one k-point, which can make like atoms differ, it has 73% on N7 (mostly p), and 2% on the half of the atoms that is furthest from the defect.", "bonds_and_near_distances_that_change_most_Å_from_0_to_-1": ["Al4–N7 1.894 → 1.808", "Al6–N7 1.875 → 1.794", "Al5–N7 1.874 → 1.794", "N8–Al4 1.866 → 1.907", "Al3–N10 1.927 → 1.965", "Al5–N9 1.866 → 1.903"], "columns": "atom | place at x = 0, in Å from the defect's middle | move to x = 1, in Å | moments at x = 0 and 1, in μB | Bader charges likewise", "nearest_atoms": ["B1 | -0.49 -0.28 -0.23 | -0.01 -0.01 -0.01 | 0.01 0.00 | 2.11 2.12", "H1 | 0.49 0.28 0.23 | 0.00 0.00 -0.01 | 0.00 0.00 | -0.79 -0.79", "N1 | -1.11 0.98 -1.03 | 0.02 0.02 0.00 | 0.01 0.00 | -2.38 -2.39", "N2 | 0.29 -1.46 -1.03 | 0.02 0.01 0.00 | 0.01 0.00 | -2.38 -2.39", "N4 | 0.44 2.08 1.44 | 0.01 0.01 0.00 | 0.00 0.00 | -2.46 -2.47", "N5 | 2.02 -0.66 1.45 | 0.01 0.00 0.01 | 0.00 0.00 | -2.46 -2.47", "N6 | 2.04 1.18 -1.12 | 0.01 0.01 0.00 | 0.00 0.00 | -2.47 -2.47", "N7 | -2.94 -1.70 -1.18 | 0.08 0.04 0.06 | 0.72 0.00 | -1.75 -2.40"]}, "curves_in_HSE06": {"columns": "x | Q in u½Å | the cell's energy in eV above its own minimum, of B_Al–H_i(0) | of B_Al–H_i(-1). Brackets mark a point that the curve leaves out, as one charge's electrons are changing their state there or before it, and a dash one that wasn't obtained.", "points": ["-2.13 | -2.58 | 2.586 | 5.747", "-1.54 | -1.87 | 1.390 | 3.925", "-1.00 | -1.21 | 0.593 | 2.496", "-0.48 | -0.58 | 0.137 | 1.400", "0.00 | 0.00 | 0.000 | 0.659", "0.25 | 0.30 | 0.039 | 0.375", "0.50 | 0.61 | 0.155 | 0.169", "0.75 | 0.91 | 0.350 | 0.043", "1.00 | 1.21 | 0.621 | 0.000", "1.46 | 1.76 | (1.274) | 0.145", "1.93 | 2.33 | (1.888) | 0.606", "2.40 | 2.90 | – | 1.406", "2.89 | 3.50 | – | 2.605"]}, "host_crystal": {"primitive_cell_Å": ["3.1071 0.0000 0.0000", "-1.5536 2.6908 0.0000", "0.0000 0.0000 4.9789"], "supercell_matrix": [[-4, 0, 0], [1, -2, 2], [2, 5, 0]], "nearest_image_Å": 12.4, "means_over_directions_in_r²SCAN": {"optical_permittivity": 4.24, "static_permittivity": 8.23, "mean_longitudinal_optical_phonon_meV": 113}, "masses_of_one_band_and_valley_in_HSE06": {"electron": {"density_of_states": 0.3, "harmonic_mean": 0.3}, "hole": {"density_of_states": 1.6, "harmonic_mean": 0.64}}}, "notes_on_the_results": {"notes_with_values_in_HSE06_unless_they_name_another_method": ["This B_Al–H_i(0) lies 1.62 eV above the lowest that was found at that charge, and so is metastable. The level between the two charges' lowest states is at 3.50 eV from the valence band's edge.", "B_Al–H_i(0) is never the lowest charge (a negative U), by at least 0.43 eV: +1 and -1 are equal at 3.93 eV from the valence band's edge."]}, "run_times": ["HSE06 relaxation and search for lower electronic states in our DFT code, 4 runs (161 atoms): 17 to 27 s each on one H100.", "HSE06 in our DFT code: both charges' relaxations, the points of both curves, and the searches for lower electronic states (161 atoms): 110 s on one H100.", "HSE06 relaxation of the perfect supercell, and band edges in the primitive cell, in our DFT code (160 atoms): 16 s on one H200.", "HSE06 electron–phonon couplings with the band edges in our DFT code (161 atoms): 91 s on one H100.", "DD-r²SCAN in our DFT code: both charges' relaxations, the points of both curves, and the searches for lower electronic states (161 atoms): 170 s on one H100.", "DD-r²SCAN relaxation of the perfect supercell, and band edges in the primitive cell, in our DFT code (160 atoms): 17 s on one H200.", "HISS in our DFT code: both charges' relaxations, the points of both curves, and the searches for lower electronic states (161 atoms): 176 s on one H100.", "HISS relaxation of the perfect supercell, and band edges in the primitive cell, in our DFT code (160 atoms): 34 s on one H200.", "r²SCAN in our DFT code: both charges' relaxations, the points of both curves, and the searches for lower electronic states (161 atoms): 431 s on 32 vCPUs (Intel Xeon 6975P-C).", "r²SCAN relaxation of the perfect supercell, and band edges in the primitive cell, in our DFT code (160 atoms): 12 s on one H200."]}